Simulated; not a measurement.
{"formula": "NaInSe2", "space_group": "R-3m", "property": "Seebeck coefficient against doping and temperature", "of": {"carriers": "holes"}, "method": {"name": "Boltzmann equation at a constant relaxation time, on r²SCAN's bands with spin–orbit coupling", "program": "The DFT code and BoltzTraP2 26.3.1", "known_error": "In our only tests with gaps over 1 eV in r²SCAN, on three oxides and TiCoSb, whose gaps reach 2.2 eV, it fell short of all 14 measured coefficients, typically by a third."}, "notes": ["BoltzTraP2 interpolated the bands from 440 k-points that symmetry leaves distinct, and misses further points near the edges by about 1 meV.", "Each mass is that of one parabolic band with as many holes and the same conductivity or Seebeck coefficient.", "The values without an axis are for grains of all orientations side by side.", "While one sign of carrier conducts, the coefficient depends on how the relaxation time changes with energy, and not on its length. The second set of values has scattering in proportion to the density of states, which in doped crystals missed measurements by more, nearly always falling short, and sometimes had the wrong sign.", "Doping only moves the Fermi level in the static crystal's bands, which is crude at 10²¹ per cm³. Phonon drag and polarons are left out, and whether the crystal can be so doped or so heated isn't calculated.", "The remaining notes are on the crystal's structure and ground state.", "The gap in r²SCAN is typically 20 to 30% too narrow, by our tests."], "caution": "Some of these results are doubtful; see the notes after them.", "structure": {"cell": {"a": 3.997, "c": 20.886}, "sites": [["Na", "3a", 0, 0, 0], ["In", "3b", 0, 0, 0.5], ["Se", "6c", 0, 0, 0.2405]], "relaxed_in": "r²SCAN", "starting_structure": "a measured one from the Crystallography Open Database"}, "values": {"net_doping_per_cm3": [1e+18, 1e+19, 1e+20, 1e+21], "seebeck_coefficient_microvolt_per_K": {"300 K": [674, 476, 283, 102], "600 K": [754, 556, 359, 169], "900 K": [798, 604, 407, 214]}, "seebeck_coefficient_with_scattering_by_density_of_states_microvolt_per_K": {"300 K": [554, 360, 191, 72], "600 K": [688, 490, 296, 123], "900 K": [700, 549, 353, 167]}, "seebeck_coefficient_by_axis_microvolt_per_K": {"a": {"300 K": [674, 477, 283, 103], "600 K": [753, 554, 357, 166], "900 K": [794, 600, 402, 209]}, "c": {"300 K": [664, 466, 272, 95], "600 K": [781, 583, 388, 215], "900 K": [844, 662, 465, 278]}}, "conductivity_over_relaxation_time_1e18_per_ohm_m_s": {"300 K": [0.031, 0.31, 3.1, 28], "600 K": [0.026, 0.26, 2.6, 24], "900 K": [0.023, 0.23, 2.2, 21]}, "conductivity_over_relaxation_time_by_axis_1e18_per_ohm_m_s": {"a": {"300 K": [0.044, 0.44, 4.3, 40], "600 K": [0.037, 0.37, 3.7, 34], "900 K": [0.032, 0.32, 3.1, 29]}, "c": {"300 K": [0.005, 0.05, 0.49, 4.1], "600 K": [0.0043, 0.043, 0.43, 4.1], "900 K": [0.0046, 0.046, 0.46, 4.7]}}, "undoped_seebeck_coefficient_microvolt_per_K": {"900 K": -428}, "undoped_seebeck_coefficient_with_scattering_by_density_of_states_microvolt_per_K": {"900 K": -809}, "undoped_seebeck_coefficient_by_axis_microvolt_per_K": {"a": {"900 K": -356}, "c": {"900 K": -738}}, "undoped_conductivity_over_relaxation_time_1e18_per_ohm_m_s": {"900 K": 0.0026}, "undoped_conductivity_over_relaxation_time_by_axis_1e18_per_ohm_m_s": {"a": {"900 K": 0.0032}, "c": {"900 K": 0.0015}}, "undoped_carriers_of_each_sign_per_cm3": {"900 K": 2.8e+16}, "fermi_level_below_the_valence_band_top_eV": {"300 K": [-0.12, -0.06, 0.0, 0.1], "600 K": [-0.32, -0.2, -0.07, 0.07], "900 K": [-0.53, -0.36, -0.17, 0.02]}, "conductivity_mass_in_electron_masses": {"300 K": [0.92, 0.92, 0.92, 1.0], "600 K": [1.1, 1.1, 1.1, 1.2], "900 K": [1.2, 1.2, 1.3, 1.3]}, "seebeck_mass_in_electron_masses": {"300 K": [4.0, 4.1, 4.1, 3.7], "600 K": [3.8, 3.8, 3.8, 3.6], "900 K": [3.7, 3.7, 3.7, 3.6]}, "highest_power_factor_over_relaxation_time_1e10_W_per_m_K2_s": {"300 K": 35, "600 K": 69, "900 K": 96}, "doping_at_that_power_factor_per_cm3": {"300 K": 4e+20, "600 K": 1e+21, "900 K": 1e+21}, "seebeck_coefficient_at_that_power_factor_microvolt_per_K": {"300 K": 162, "600 K": 169, "900 K": 214}, "gap_of_these_bands_eV": 1.45}, "ground_state": {"method": "r²SCAN", "program": "dft", "energy_above_hull_meV_per_atom": 0, "magnetic_order": "none"}, "notes_on_the_results": {"notes": ["The bands have a gap of 1.45 eV, against a gap of 1.49 eV without spin–orbit coupling.", "Within 0.3 eV of their top, the valence bands have maxima at the zone-boundary point k = (0, 0, 1.5) (one valley) and at Γ (one valley, 0.22 eV lower). Here k is in the reciprocal axes of the conventional cell. Valleys with a barrier of under 15 meV between them count as one.", "At 900 K and light doping, the undoped crystal's own electrons and holes shrink the second set's values, which then hang on the gap.", "The undoped values hang on the gap, and the coefficient above all on the assumption that electrons and holes have the same relaxation time. At 900 K they hold only for a perfect crystal, since a real one's defects can outnumber so few carriers. At 300 and 600 K the gap is too wide for the sums to give them.", "The highest power factor is sought among the dopings of 10¹⁷ to 10²¹ per cm³ that give the coefficient the carriers' own sign, and leave the Fermi level within 0.5 eV of the gap. At 600 and 900 K it is still rising at one of those limits."]}, "run_times": {"this_property": ["r²SCAN+SOC single point with band energies (4 atoms, 108 k-points, bands at 50 k-points): 17 s on 4 vCPUs (Intel Xeon).", "r²SCAN+SOC single point with band energies, 2 runs (4 atoms, 108 k-points): 8 s (bands at 257 k-points) and 12 s (bands at 173 k-points) on 16 vCPUs.", "BoltzTraP2, band interpolation and Boltzmann transport (4 atoms, 6 bands, 440 irreducible k-points): 8 s on 4 vCPUs (AMD EPYC).", "BoltzTraP2, band interpolation and search for valleys (4 atoms, 6 bands, 440 irreducible k-points): 6 s on 4 vCPUs (AMD EPYC).", "Together these used 7.4 vCPU-minutes."]}}